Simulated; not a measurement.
{"formula": "ZrTiSnC", "space_group": "P-3m1", "property": "electric field gradients and quadrupole couplings", "method": {"name": "r²SCAN", "program": "dft", "known_error": "In our tests on 74 crystals, 83 quadrupole couplings of various elements lay typically 10% from the measured ones, and within 25% four times in five, though small ones can be far off."}, "notes": ["The gradients are for atoms at rest. Vzz is the tensor's principal value of largest size. A coupling is the size of eQVzz/h, for the isotope's tabulated quadrupole moment Q (Stone, IAEA, INDC(NDS)-0833, 2021). A site's number counts its element's sites in the structure's order.", "Spin–orbit coupling is left out, which can move the gradients at and beside Sn. In our tests it moved some heavy elements' by next to nothing, and Bi's in Bi₂Se₃ by over half."], "caution": "Some of these results are doubtful; see the notes after them.", "values": {"sites": {"Zr": {"Vzz_1e21_V_per_m2": 3.22, "asymmetry": 0.0, "isotope": "91Zr", "quadrupole_coupling_size_MHz": 13.7, "highest_NQR_line_MHz": 4.11}, "Ti": {"Vzz_1e21_V_per_m2": 1.82, "asymmetry": 0.0, "Vzz_axis": "along c", "isotope": "49Ti", "quadrupole_coupling_size_MHz": 10.9, "highest_NQR_line_MHz": 2.33}, "Sn": {"Vzz_1e21_V_per_m2": -30.8, "asymmetry": 0.0}, "C1": {"Vzz_1e21_V_per_m2": 0.42, "asymmetry": 0.0}, "C2": {"Vzz_1e21_V_per_m2": 0.11, "asymmetry": 0.0}}}, "structure": {"cell": {"a": 3.262, "c": 14.303}, "sites": [["Zr", "2d", "1/3", "2/3", 0.0905], ["Ti", "2d", "1/3", "2/3", 0.4242], ["Sn", "2d", "1/3", "2/3", 0.7365], ["C", "1a", 0, 0, 0], ["C", "1b", 0, 0, 0.5]], "relaxed_in": "r²SCAN", "starting_structure": "a calculated one from the Open Quantum Materials Database"}, "ground_state": {"method": "r²SCAN", "program": "dft", "energy_above_hull_meV_per_atom": 30, "magnetic_order": "none"}, "notes_on_the_results": {"notes": ["At Zr, Sn, C1 and C2, a coarser mesh of k-points may change the gradient by up to a quarter, or by 0.04 × 10²¹ V/m² where it is small."]}, "run_times": {"this_property": ["r²SCAN single point with electric field gradients, 2 runs (8 atoms): 9 s (1,815 k-points) and 15 s (3,528 k-points) on 16 vCPUs (AMD EPYC)."]}}